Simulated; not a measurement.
{"formula": "SrNiGe3", "space_group": "I4mm", "property": "orbital make-up of the electronic states", "method": {"name": "r²SCAN, with Löwdin's projections of the states", "program": "our DFT code", "known_error": "In our tests on 61 crystals, our DFT code and VASP agreed within 0.05 eV on a centre and 1 point on a share nine times in ten, but another choice of orbitals often changes a share by 10 to 60% of itself, and typically moves a centre by 0.1 eV, or by 0.3 for an early metal's d and 0.7 for a metal's p."}, "notes": ["Our DFT code projects the states on free atoms' orbitals, made orthogonal by Löwdin's method, and our own script averages over energy, so counts and shares are approximate.", "A shell's centre is the mean energy of the middle 80% of its filled states, over all its element's atoms, and its marks are the means around their 10% and 90% points. Its count includes its share of the bonds, so a formally empty shell has one too.", "Energies are from the Fermi level, and states are counted down to −12 eV, or −17 for Ge 4s and Ge 4p. A shell may have gaps between its marks, so its centre is a mean and needn't be a level. Weight in a distant band can pull a mark far out, and the centre too.", "Densities of states are of both spins, and are converged to about 5%, except beside narrow peaks and in dips. Those at the Fermi level are averaged over about 0.1 eV, so beside a steep edge they take in its tail.", "The rest of the states lies in shells that aren't named, such as most elements' outer s, or in no orbital, as between the atoms. Most metals' empty p shells aren't projected on, so their neighbours' counts and shares take in part of that weight.", "The empty d shell of Sr is projected on for the shares, and not for the counts.", "The d shell of Sr is wide enough to take in part of the neighbours' states, so its weight at the Fermi level can be too high."], "values": {"filled_shells": {"Ni 3d": {"electrons_per_atom": 8.9, "centre_eV": -2.2, "lower_mark_eV": -3.5, "upper_mark_eV": -1.1}, "Ge 4s": {"electrons_per_atom": 1.6, "centre_eV": -8.42, "lower_mark_eV": -11.4, "upper_mark_eV": -3.2}, "Ge 4p": {"electrons_per_atom": 2.9, "centre_eV": -3.29, "lower_mark_eV": -8.0, "upper_mark_eV": -0.8}}, "states_at_the_fermi_level_per_eV_per_atom": 0.34, "mean_states_per_eV_per_atom_in_ranges_from_the_fermi_level": {"−1.5 to 0 eV": 0.52, "−0.3 to 0 eV": 0.33, "0 to 0.3 eV": 0.34, "0 to 1.5 eV": 0.24}, "shares_at_the_fermi_level_percent": {"Ge 4p": 53, "Ni 3d": 24, "Sr 4d": 9, "Ge 4s": 8, "the rest": 5}, "states_at_the_fermi_level_per_eV_per_atom_of_its_element": {"Sr 4d": 0.16, "Ni 3d": 0.41, "Ge 4s": 0.046, "Ge 4p": 0.3}}, "structure": {"cell": {"a": 4.364, "c": 9.974}, "sites": [["Sr", "2a", 0, 0, 0], ["Ni", "2a", 0, 0, 0.3484], ["Ge", "2a", 0, 0, 0.586], ["Ge", "4b", 0, 0.5, 0.249]], "relaxed_in": "r²SCAN", "starting_structure": "a calculated one from the Open Quantum Materials Database"}, "ground_state": {"method": "r²SCAN", "program": "our DFT code", "energy_above_hull_meV_per_atom": 0, "magnetic_order": "none"}, "notes_on_the_results": {"notes": ["Within 1.5 eV of the Fermi level the density of states, per eV and atom and averaged over about 0.1 eV, is highest (0.80) at −1.35 eV. It stays above half of that from −2.53 to −0.63 eV. Within 1.5 eV of the Fermi level it is lowest (0.14) at +0.95 eV."]}, "run_times": {"this_property": ["Our DFT code, r²SCAN single point with density of states, 2 runs (5 atoms, 9×9×9 k-mesh, 17×17×17 k-mesh for the density of states): 50 to 68 s each on 4 vCPUs.", "Of these, the runs added for the analysis of the shells used 4.5 vCPU-minutes.", "Of these, the runs added for the analysis of the Fermi level used 3.3 vCPU-minutes."]}}